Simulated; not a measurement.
{"formula": "GaAl3N4", "space_group": "P-43m", "property": "point defect", "of": {"defect": "Mg on Al's site"}, "method": {"name": "HSE06 supercell at one k-point, with the atoms held where r²SCAN left them after a search in PBEsol, and corrected for its size", "program": "VASP 6.6.1, with our DFT code for the band gap and the permittivities, and pydefect 0.10.1 for the correction", "known_error": "Only two deep acceptors' levels were checked, which were 0.06 and 0.13 eV deeper than measured; it binds localised holes less deeply than our study in r²SCAN, by up to 2 eV in the widest gaps."}, "notes": ["Only the nearest neighbours are listed, so longer bonds may be left out.", "The remaining notes are on the crystal's structure and ground state.", "The gap in r²SCAN is typically 20 to 30% too narrow, by our tests."], "caution": "Some of these results are doubtful; see the notes after them.", "structure": {"cell": {"a": 4.401}, "sites": [["Ga", "1a", 0, 0, 0], ["Al", "3c", 0, 0.5, 0.5], ["N", "4e", 0.2555, 0.2555, 0.2555]], "relaxed_in": "r²SCAN", "starting_structure": "a calculated one from the Open Quantum Materials Database"}, "values": {"host_band_gap_eV": 4.63, "stable_charges": [0, -1], "further_charges_may_be_stable": true, "transition_levels": [{"charges": "0/-1", "above_valence_band_eV": 0.76, "below_conduction_band_eV": 3.87}]}, "ground_state": {"method": "r²SCAN", "program": "our DFT code", "energy_above_hull_meV_per_atom": 20, "magnetic_order": "none"}, "notes_on_the_results": {"notes": ["Charges from +3 to −1 were calculated, in a supercell of 72 atoms whose images lie 9.8 Å apart. There, at one mean-value k-point, away from Γ, VASP relaxed 14 defect structures with PBEsol, and then, with r²SCAN, the best at each charge that the defect held. A relaxation stops, often at its first step in the second functional, once it is predicted to gain under 4 meV more in the first or 8 meV in the second, and that gain is counted. One that runs out of steps may have up to 50 meV left. The size correction (after Kumagai and Oba) uses a static permittivity of 8.4.", "VASP then ran HSE06 on two of the defect's structures and on the perfect cell, with the atoms held. Those are the states that were stable in r²SCAN or might become so, and the hybrid hasn't tested any other charge. The valence-band top is the perfect cell's highest level, moved by r²SCAN's step from its k-point to the true top, and the gap of 4.6 eV is HSE06's by our DFT code.", "As the Fermi level rises through the gap, the defect's charge goes from 0 to −1. (0/−1) lies 0.76 eV above the valence-band top and 3.87 eV below the conduction-band bottom. No positive state was found to be stable in the gap (but no starting structure put a second hole into the first one's distortion).", "Counting from the valence-band top, the study from r²SCAN's energies, in the same gap, has (0/−1) at 1.12 eV. That study's energy at a charge of 0 isn't plain r²SCAN's, whose self-interaction tends to spread a carrier. The trapped hole's energy is taken from its orbital, as calculated in the same structure without that carrier.", "At a charge of −1, it has 4 N at 2.02 Å, where Al had 4 N at 1.89 Å. At a charge of 0, with one unpaired electron and 56% of the atoms' spin on one N, it has 4 N at 2.00 to 2.16 Å, where Al had 4 N at 1.89 Å.", "With self-interaction taken out, the study in r²SCAN traps a hole 1.12 eV from the valence-band top, at a charge of 0. Methods can differ by half an eV or more on such a carrier, even on one structure.", "HSE06 often makes so wide a gap too narrow, by a few tenths of an eV or, in the widest, by over 2 eV, so levels may lie further from one edge or both than is given, and one just inside the true gap may be missed.", "The remaining notes are on the crystal's structure and ground state.", "Another structure of this formula, one from Alexandria in space group Pmn2_1, lies 18 meV per atom below the crystal."]}, "run_times": {"this_property": ["Our DFT code, r²SCAN single point (8 atoms, 5×5×5 k-mesh): 5 s on 4 vCPUs (AMD EPYC).", "Our DFT code, HSE06 single point with band energies (8 atoms, 54 k-points, bands at 1 k-point): 8 s on 16 vCPUs (AMD EPYC).", "Our DFT code, r²SCAN single point with band energies (8 atoms, 256 k-points, bands at 4 k-points): 6 s on 4 vCPUs (AMD EPYC).", "Our DFT code, r²SCAN DFPT Γ-point phonons, permittivity and Born charges with their ground state (8 atoms, 5×5×5 k-mesh, further k-points of its own for the field's response): 20 s on 4 vCPUs (AMD EPYC).", "pydefect, finite-size charge corrections, 20 runs: 2 to 4 s each on 4 vCPUs, summing to 57 s.", "Its runs, timed or not, include those on the perfect crystal, and the semilocal search for the defect's structures."]}}